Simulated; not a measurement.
{"series": "Knocking atoms off bare Ru(0001), then modified (added F: 3 in the cell, or 4.0 per nm²), along the normal", "what_changes": "the kicked atoms", "about": "These values are gathered from the members' own records, and the series may have further members that aren't given here. A pair of members is compared in the methods that have both. The methods disagree on it if two put it in opposite orders, each by more than any stated margin, and it's otherwise too close to tell if one is within that margin. Signs are counted likewise. A percentage is null where the mean size is within the margin. Agreement between methods doesn't show that they're right.", "quantities": [{"quantity": "the least kick that takes it off, in eV", "methods_and_checks": ["Molecular dynamics in r²SCAN in VASP, on few k-points, with each threshold found to within 3%. Where surfaces are compared, each has one site, chosen for its few bonds to the host, and beside a foreign atom if any is. It needn't be the easiest site. A group's atoms all get the same velocity, and the threshold for a recoil of just one of them could be quite different. A sample was searched again in other functionals. Three thresholds in r²SCAN were checked against electron-beam damage. A threshold's largest part is the energy to free an atom, which was checked by 24 elements' cohesive energies, without zero-point or spin–orbit terms. In r²SCAN those are a mean of 0.36 eV (6%) off, and the differences between elements 0.51 eV (25%), of which 94% have the right sign. The three thresholds meet the marks that were set beforehand, but those differences miss theirs, of 20%, so a comparison between elemental solids is rough."], "members": [{"member": "F from atom 60, with 3 bonds to Ru", "note": "Its own record lists doubts.", "r²SCAN": 4.2}, {"member": "RuF from atom 49, with 11 bonds to Ru", "r²SCAN": 8.8}]}, {"quantity": "the frozen removal energy, in eV", "methods_and_checks": ["In VASP, on few k-points. The energy to take the kicked atoms far away with every atom frozen, theirs and the slab's, as single points on the r²SCAN structure. The slab and the free atoms are each neutral, and each the lowest that a few starting spins led to. The other methods start from r²SCAN's electronic states, and only rVV10 has long-range dispersion. Nothing relaxes, so it's more than a desorption energy. It can't be measured."], "members": [{"member": "F from atom 60, with 3 bonds to Ru", "note": "Its own record lists doubts.", "r²SCAN": 4.14, "r²SCAN+rVV10": 4.23, "PBEsol": 4.51, "RPBE": 3.8}, {"member": "RuF from atom 49, with 11 bonds to Ru", "r²SCAN": 8.74, "r²SCAN+rVV10": 9.24, "PBEsol": 10.24, "RPBE": 7.64}], "agreement": {"margin": 0.1, "all methods": {"on_each_member's_sign": {"agree": 2, "disagree": 0}, "on_each_pair's_order": {"agree": 1, "disagree": 0}}, "r²SCAN+rVV10 against r²SCAN": {"on_each_member's_sign": {"agree": 2, "disagree": 0}, "on_each_pair's_order": {"agree": 1, "disagree": 0}, "mean_difference": 0.295, "mean_absolute_difference_as_percent_of_the_mean_size": 4.6, "mean_absolute_difference_in_changes_between_members_as_percent_of_their_mean_size": 8.9}, "PBEsol against r²SCAN": {"on_each_member's_sign": {"agree": 2, "disagree": 0}, "on_each_pair's_order": {"agree": 1, "disagree": 0}, "mean_difference": 0.935, "mean_absolute_difference_as_percent_of_the_mean_size": 14.5, "mean_absolute_difference_in_changes_between_members_as_percent_of_their_mean_size": 24.6}, "RPBE against r²SCAN": {"on_each_member's_sign": {"agree": 2, "disagree": 0}, "on_each_pair's_order": {"agree": 1, "disagree": 0}, "mean_difference": -0.72, "mean_absolute_difference_as_percent_of_the_mean_size": 11.2, "mean_absolute_difference_in_changes_between_members_as_percent_of_their_mean_size": 16.5}}}]}